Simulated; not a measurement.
{"formula": "K2AuSbCl6", "space_group": "P1", "property": "effective masses", "method": {"name": "r²SCAN+rVV10 without spin–orbit coupling or phonons, as the bare bands' conductivity masses, averaged over each edge's carriers at 300 K", "program": "The DFT code and BoltzTraP2 26.3.1", "known_error": "In our tests against HSE06 with spin–orbit coupling, r²SCAN's mean masses were 8% off for the electrons of 12 semiconductors and 13% off for the holes of nine, which were mostly too light."}, "notes": ["A carrier's mass is the harmonic mean over directions.", "The distance to the next band is the least at one k-point, among the states within 0.1 eV of the edge.", "Spin–orbit coupling on its heavy atoms can change the masses markedly.", "Coordinates of k are in the reciprocal axes of the conventional cell.", "The remaining notes are on the crystal's structure and ground state.", "In our tests on compounds of Rh, Ir, Pd, Pt or Au with oxygen or a halogen, the gap in r²SCAN+rVV10 was typically 30 to 50% narrower than HSE06's, which may itself be too wide.", "With spin–orbit coupling a gap in r²SCAN+rVV10 is usually too narrow, so it needn't be nearer the real one than the gap without."], "caution": "The crystal's structure or ground state is in some doubt; see the notes after the results.", "values": {"electron_mass_mₑ": 1.3, "electron_masses_by_direction_mₑ": {"at 19° from [11−1]": 0.87, "at 27° from the normal to the ab plane": 1.5, "at 22° from the normal to the ac plane": 1.8}, "electron_density_of_states_mass_mₑ": 1.6, "effective_density_of_conduction_states_at_300_K_per_cm3": 5e+19, "conduction_bottom_at": "zone-boundary point k = (0, 0.5, 0.5)", "distance_to_the_next_conduction_band_eV": 0.56, "hole_mass_mₑ": 2.0, "hole_masses_by_direction_mₑ": {"at 11° from the normal to the ac plane": 0.93, "at 17° from c": 3.3, "at 13° from a": 9.7}, "hole_density_of_states_mass_mₑ": 4.4, "effective_density_of_valence_states_at_300_K_per_cm3": 2.3e+20, "valence_top_at": "near k = (−0.19, 0.24, 0.69)", "distance_to_the_next_valence_band_eV": 0.68}, "structure": {"cell": {"a": 7.587, "b": 7.429, "c": 7.281, "alpha": 60.48, "beta": 89.85, "gamma": 61.12}, "sites": [["K", "1a", 0, 0, 0], ["K", "1a", 0.4462, 0.0528, 0.4204], ["Au", "1a", 0.2268, 0.6096, 0.8105], ["Sb", "1a", 0.6787, 0.6014, 0.1246], ["Cl", "1a", 0.0084, 0.1373, 0.3402], ["Cl", "1a", 0.3638, 0.0719, 0.8798], ["Cl", "1a", 0.452, 0.5031, 0.35], ["Cl", "1a", 0.5668, 0.4912, 0.8167], ["Cl", "1a", 0.8366, 0.671, 0.3609], ["Cl", "1a", 0.8801, 0.7702, 0.7963]], "relaxed_in": "r²SCAN+rVV10", "starting_structure": "a calculated one from the Alexandria database"}, "ground_state": {"method": "r²SCAN+rVV10", "program": "dft", "energy_above_hull_meV_per_atom": 76, "magnetic_order": "none"}, "notes_on_the_results": {"notes": ["The remaining notes are on the crystal's structure and ground state.", "The crystal's relaxation moved far from the starting structure."]}, "run_times": {"this_property": ["r²SCAN+rVV10 single point with band energies, 5 runs (10 atoms, 36 k-points): from 9 s (bands at 296 k-points) to 37 s (bands at 320 k-points) on 16 vCPUs, summing to 2.1 min.", "r²SCAN+rVV10 single point with band energies (10 atoms, 36 k-points, bands at 1 k-point): 14 s on 4 vCPUs (Intel Xeon).", "BoltzTraP2, band interpolation and Boltzmann transport (10 atoms, 3 bands, 633 irreducible k-points): 10 s on 4 vCPUs (AMD EPYC).", "Together these used 35 vCPU-minutes."]}}